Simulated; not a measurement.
{"material": "amorphous Sb₃₉Ge₂₃Te₂₃Se₁₅", "family": "selector and phase-change alloys", "design": {"base": "Sb", "second": "Te", "second_percent": 23, "third": "Ge", "third_percent": 23, "fourth": "Se", "fourth_percent": 15}, "nominal_atomic_percent": {"Ge": 23.0, "Sb": 39.0, "Se": 15.0, "Te": 23.0}, "method": "One cell of this glass, which learned potentials quenched from the melt and DFT then relaxed. One cell's values scatter about the glass's. The melts were cooled under a load, which was chosen to bring six trial glasses near their measured densities. So fast a quench leaves more disorder than a real glass has, and the composition may really crystallise or unmix. VASP then calculated the cells in r²SCAN+rVV10 at one k-point, without spin. A cell counts as relaxed if no force is over 0.15 eV/Å. A learned potential proposes how the ions follow a strain or a field, and directions in which it slides are pinned. That can leave one cell's modulus a fifth too high. The moduli are Voigt's averages, an upper bound. Neighbours are counted within 0.4 Å of the sum of their covalent radii but not across four-membered rings, and their means are over the atoms. The mean bond length averages each kind of bond's median. The formation energy is from the elements' crystals and molecules, whose runs had their own cutoff and k-meshes, with no correction. The electrons' responses are plain r²SCAN's. The spectrum is of independent electrons on a finer mesh, with the empty bands raised by HSE06's shift. Tauc's line is fitted where α is 100,000 to 400,000 per cm. The index is at 1550 nm, from that spectrum alone. The index leaves out the defects' absorption, below the Tauc gap or under 0.25 eV in r²SCAN. A nearly gapless cell's index can be a fifth from the others'.", "check_against_measurements": {"summary": "Against measurements on chalcogenide films and glasses, this method's mean error, and its root-mean-square error in a change, were: density 3% low and 4% (32 cases, and 1 with no value); Young's modulus 14% low and 20% (32 cases); index 7% high and 11% (18 cases); dielectric constant κ 4% high and 24% (8 cases, and 2 with no value); Tauc gap 22% low and 29% (27 cases). Over amorphous materials of all sorts, they were 1% high and 2% for 50 bond lengths, and 1% high and 13% for 53 coordination numbers. Between like materials the Tauc gap did no better than predicting no change. There were too few cases to judge dielectric constant κ. No formation energy or thermal conductivity was compared.", "properties": {"density": {"bar": "met", "least_change_taken_as_resolved": "10%"}, "Young's modulus": {"bar": "missed, with an error in a change of 20%, against a bar of 13% and 44% for predicting no change", "least_change_taken_as_resolved": "22%"}, "refractive index": {"bar": "missed, with an error in a change of 11%, against a bar of 3.5% and 22% for predicting no change", "least_change_taken_as_resolved": "13%"}, "mean bond length": {"bar": "missed, with an error in a change of 2.7% among films, against a bar of 2% and 22% for predicting no change", "least_change_taken_as_resolved": "4%"}, "mean coordination number": {"bar": "missed, with an error in a change of 13% (15% among films), against a bar of 10% and 69% for predicting no change", "least_change_taken_as_resolved": "17%"}}, "failed": {"Tauc gap, between like materials": "an error in a change of 29%, against a bar of 9% and 24% for predicting no change"}}, "atoms_in_the_cell": {"Ge": 23, "Sb": 40, "Se": 15, "Te": 23}, "density_g_per_cm3": 5.686, "youngs_modulus_gpa": 29.769, "mean_coordination": 3.01, "mean_bond_length_angstrom": 2.735, "formation_energy_ev_per_atom": 0.019, "bulk_modulus_gpa": 21.92, "shear_modulus_gpa": 11.686, "failures": [], "structure_from_the_learned_potential": {"cubic_cell_side_angstrom": 14.515, "positions_angstrom": {"Ge": [[10.526, 0.12, 8.292], [1.103, 12.581, 2.018], [11.087, 13.638, 4.717], [8.342, 4.214, 4.784], [13.819, 5.65, 4.83], [6.875, 0.506, 13.731], [10.275, 2.922, 5.502], [12.638, 6.515, 11.045], [3.574, 14.169, 4.798], [6.131, 11.805, 8.552], [9.655, 0.635, 6.052], [11.045, 3.977, 7.548], [5.321, 14.155, 2.947], [2.679, 3.641, 5.094], [3.534, 1.631, 6.438], [0.515, 3.984, 6.201], [14.047, 11.7, 12.405], [2.06, 14.348, 12.111], [5.671, 8.402, 8.613], [3.551, 5.964, 5.02], [13.647, 11.248, 2.794], [10.247, 13.229, 13.058], [13.485, 10.379, 5.18]], "Sb": [[11.354, 11.844, 1.618], [3.912, 9.658, 5.654], [7.782, 0.295, 3.979], [2.568, 3.188, 2.412], [8.062, 6.282, 6.466], [9.479, 1.154, 1.707], [1.618, 8.617, 10.502], [8.008, 2.893, 13.564], [6.597, 10.734, 5.133], [8.512, 0.386, 10.021], [4.197, 4.731, 13.688], [5.867, 13.833, 11.573], [11.518, 3.951, 1.63], [2.67, 10.326, 2.299], [9.974, 2.442, 11.45], [8.406, 13.269, 0.513], [13.953, 1.587, 6.594], [9.509, 11.632, 3.955], [12.062, 0.042, 2.412], [6.079, 7.49, 11.145], [5.49, 3.635, 2.095], [9.315, 6.454, 13.543], [0.375, 4.842, 13.888], [2.805, 10.537, 12.426], [5.063, 6.488, 2.859], [0.74, 12.748, 8.619], [6.252, 2.627, 4.707], [10.685, 11.957, 7.806], [0.869, 5.935, 8.1], [3.424, 4.807, 9.054], [5.543, 10.29, 11.433], [5.148, 6.224, 7.148], [10.815, 7.789, 9.482], [9.816, 7.111, 3.432], [6.22, 8.96, 0.78], [12.072, 10.451, 9.923], [12.355, 2.121, 8.977], [4.613, 0.85, 0.608], [3.42, 6.474, 11.404], [4.414, 1.619, 10.541]], "Se": [[4.007, 10.161, 8.239], [7.014, 7.712, 4.203], [11.675, 5.32, 12.889], [12.759, 12.607, 6.202], [11.74, 11.354, 13.381], [7.541, 9.753, 7.87], [3.621, 9.007, 0.148], [6.433, 6.725, 14.01], [2.704, 12.521, 10.34], [12.113, 2.935, 3.997], [3.947, 13.272, 13.479], [8.673, 4.847, 2.495], [6.127, 12.979, 6.326], [6.987, 10.69, 13.513], [9.266, 12.58, 10.993]], "Te": [[14.109, 8.222, 12.384], [11.662, 0.911, 13.119], [8.838, 4.476, 8.778], [10.894, 9.524, 5.205], [9.834, 8.523, 0.968], [5.537, 11.614, 2.526], [14.343, 9.934, 8.366], [12.701, 6.442, 2.515], [2.167, 2.89, 12.844], [1.374, 0.346, 3.439], [13.518, 13.749, 10.611], [12.03, 6.342, 6.709], [6.14, 3.731, 11.546], [5.682, 1.677, 7.936], [0.106, 9.315, 1.393], [9.366, 8.634, 11.741], [1.313, 7.453, 5.112], [2.216, 5.91, 1.367], [2.259, 11.888, 5.358], [14.179, 4.536, 10.284], [13.991, 2.742, 0.946], [1.69, 1.348, 8.328], [0.313, 13.633, 14.189]]}}, "structure_relaxed_by_dft": {"cubic_cell_side_angstrom": 14.602, "positions_angstrom": {"Ge": [[10.749, 0.191, 8.388], [0.948, 12.62, 1.964], [11.309, 13.831, 4.851], [8.375, 4.27, 4.925], [13.733, 5.628, 4.51], [6.899, 0.479, 13.908], [10.41, 3.094, 5.619], [12.745, 6.553, 11.005], [3.432, 14.173, 4.724], [6.243, 11.944, 8.558], [9.899, 0.774, 6.133], [11.232, 4.198, 7.638], [5.332, 14.301, 2.941], [2.63, 3.535, 5.128], [3.458, 1.508, 6.458], [0.437, 4.169, 6.083], [14.159, 11.856, 12.404], [2.116, 14.426, 12.112], [5.897, 8.586, 8.76], [3.632, 5.801, 5.085], [13.597, 11.283, 2.831], [10.421, 13.264, 13.183], [13.603, 10.454, 5.236]], "Sb": [[11.175, 11.838, 1.851], [3.872, 9.6, 5.859], [7.925, 0.177, 4.285], [2.665, 3.11, 2.438], [8.112, 6.307, 6.656], [9.49, 1.069, 1.933], [1.629, 8.587, 10.595], [8.002, 2.883, 13.597], [6.479, 10.762, 5.054], [8.592, 0.141, 10.049], [4.237, 4.651, 13.643], [5.973, 13.894, 11.675], [11.311, 3.894, 1.472], [2.52, 10.314, 2.223], [9.878, 2.293, 11.493], [8.541, 13.332, 0.55], [14.057, 1.779, 6.79], [9.59, 11.819, 4.286], [12.13, 14.539, 2.423], [6.345, 7.465, 11.361], [5.584, 3.538, 2.205], [9.927, 6.655, 14.023], [0.283, 4.822, 13.991], [2.797, 10.543, 12.478], [5.116, 6.374, 2.918], [0.894, 12.99, 8.62], [6.354, 2.558, 4.814], [10.892, 12.058, 7.936], [1.014, 6.084, 7.935], [3.553, 4.889, 9.025], [5.59, 10.27, 11.546], [5.205, 6.436, 7.2], [10.894, 7.93, 9.549], [9.761, 7.302, 3.413], [6.065, 8.839, 0.806], [12.35, 10.497, 9.99], [12.457, 2.319, 9.141], [4.544, 0.814, 0.558], [3.604, 6.497, 11.448], [4.507, 1.555, 10.6]], "Se": [[4.11, 10.291, 8.37], [6.941, 7.692, 4.299], [11.622, 5.092, 12.53], [12.958, 12.712, 6.334], [11.958, 11.483, 13.568], [7.693, 9.946, 7.855], [3.345, 8.931, 14.579], [6.593, 6.669, 14.029], [2.827, 12.658, 10.351], [12.12, 3.305, 3.948], [3.98, 13.348, 13.513], [8.702, 4.933, 2.624], [6.026, 13.006, 6.319], [6.873, 10.683, 13.707], [9.406, 12.517, 11.126]], "Te": [[14.164, 8.245, 12.471], [11.751, 0.914, 13.076], [8.945, 4.565, 8.845], [11.02, 9.609, 5.384], [9.079, 9.018, 1.286], [5.463, 11.707, 2.441], [0.076, 10.09, 8.482], [12.111, 6.69, 1.569], [2.064, 2.897, 12.899], [1.081, 0.188, 3.543], [13.716, 13.922, 10.621], [12.284, 6.48, 6.751], [6.264, 3.675, 11.453], [5.645, 1.675, 7.963], [14.523, 9.248, 1.505], [9.699, 8.659, 12.039], [1.505, 7.323, 4.771], [2.347, 5.782, 1.238], [2.216, 11.807, 5.311], [14.471, 4.735, 10.188], [13.953, 2.832, 1.065], [1.71, 1.478, 8.48], [0.293, 13.787, 14.246]]}}, "run_times": ["melt and quench on a learned NEP in LAMMPS, and an anneal on PET-MAD-S 1.6, 6 runs (99 to 101 atoms): 763 to 1,038 s each on 4 vCPUs (AMD EPYC, Intel Xeon).", "r²SCAN+rVV10 relaxation in VASP, 6 runs (99 to 101 atoms): 697 to 1,914 s each on 16 vCPUs (AMD EPYC, Intel Xeon).", "r²SCAN response to a field in VASP, with no result, 3 runs: 98 to 18,355 s each on 16 vCPUs (AMD EPYC).", "r²SCAN+rVV10 elastic constants in VASP, 6 runs (99 to 101 atoms): 852 to 1,555 s each on 16 vCPUs (AMD EPYC, Intel Xeon).", "HSE06 levels in VASP, 4 runs (99 to 101 atoms): 207 to 248 s each on 16 vCPUs (AMD EPYC, Intel Xeon).", "r²SCAN optical spectrum in VASP, 4 runs (99 to 101 atoms): 506 to 636 s each on 16 vCPUs (AMD EPYC, Intel Xeon).", "r²SCAN response to a field in VASP (99 atoms): 5,581 s on 16 vCPUs (AMD EPYC)."]}